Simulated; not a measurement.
{"step": "SiH3CH3* → SiH2CH3* + H*", "covered_by": "C6H6*, 3 in the cell, or 1.8 a nm²", "abbreviations": {"C6H6": "benzene, C6H6"}, "face": "tetragonal MoSi₂(112)", "about": "Part of a network of reactions for the thermal atomic layer deposition of MoSi2 on itself. The slab was cut from the crystal at rev-vdW-DF2's lattice (a = 3.215, c = 7.867 Å), and is 8.3 Å thick, with its lowest 57% of atoms held and Si outermost. In rev-vdW-DF2 it had the lowest surface energy of 19 endings of 9 low-index faces that aren't polar, each in its smallest cell, at chemical potentials midway between those of the film's equilibria with its two neighbouring solids. In rev-vdW-DF2's tests of this slab with Cl, CO and an adatom, a finer k-mesh than the energies' moved an energy of adsorption by up to 0.02 eV (1.8%), a wider cell (where the site was the same) by 0.03 eV (2.3%), and more held layers by 0.09 eV (7.4%), where the percentages are of those energies' mean size. Its outer atoms shift off their symmetric places, in patterns that lie within 0.02 eV a cell of one another. The film is taken to be this form of the crystal, though it may grow in another, or be amorphous.", "method": "Plane-wave PAW DFT in our DFT code. rev-vdW-DF2 made the structures and vibrations, from starts that learned potentials proposed, and r²SCAN+rVV10, optB88-vdW and RPBE are single points on those structures. optB88-vdW is close kin to rev-vdW-DF2, so their agreement shows little. RPBE has no dispersion, so it binds large fragments too weakly, to the slab and to each other. A star marks what is adsorbed. Energies are electronic, with no zero-point energy unless they say so. PET-MAD ran with D3 dispersion. The slab is Mo32Si80, with its lowest 64 atoms held, in a cell of 1.65 nm² by 27.5 Å, with a dipole correction. Its k-mesh is 2×2 shifted for structures and 2×2 shifted for energies, which are extrapolated from a Gaussian smearing of 0.2 eV. Each energy had a search for lower electronic states. rev-vdW-DF2's also tested for a magnet, and the other methods have spin only where it found one. In a bond or a structure the slab's atoms are marked (s) and the layer's (l), and z is from the slab's highest atom under the layer alone. Atoms count as bonded within 1.22 times the sum of their covalent radii plus 0.1 Å, and hollows of different stacking aren't told apart. Wavenumbers are with the slab held still, so by the reduced mass the stretch of a bond to one of its atoms is too low, by up to about half where that atom is much the lighter. The layer is held still too, so the stretch of a heavy atom's bond to one of its light atoms can be several times too low. The layer's copies are spectators, and whatever the equation names is added to them. Every structure has that same count, which stay whole on the slab but are arranged anew, and its energy is taken against the layer alone, as its own search arranged it, which needn't be the lowest way. What is added can squeeze the spectators into the rest of a small cell, which can cost more than on a wide face at this coverage. Only a metal atom that is added, bare or in a complex, may bond to spectators, and not if one of its ligands is their like. Any other bond to one counts as another species, and so as another step. Whether such a layer would form, or last at a process's temperature, isn't tested here. Each reactant and product is at its lowest found, in a cell of its own with the whole layer. But SiH3CH3* was sought by landing the free molecule, so a lower form may lie behind a barrier. A path may pass through such a form, and the values still count from the given one.", "the_layer_alone_in_rev-vdW-DF2": {"copies_by_their_bonds": {"C to 1 Si (×2)": 3}}, "search": "The learned potential PET-MAD began 18 scans and 40 guesses with the bonds half made, tried tops in 160 further arrangements of the spectators, and refined the lowest. DFT tried 3 of its lowest paths, and a lower one may exist. Moves between sites, of the spectators too, are taken to be faster than the step.", "known_errors": ["Against 15 barriers of small molecules on Ru, Rh, Ir and NiAl, derived from measurements (three are those of functionals that match molecular beams, one of them RPBE), the mean absolute error was 0.41 eV (46% of the mean size) in rev-vdW-DF2, 0.50 (55%) in r²SCAN+rVV10, 0.35 (39%) in optB88-vdW and 0.16 (18%) in RPBE. On average rev-vdW-DF2 put the 7 from the gas 0.56 eV (77%) too low, the 5 splittings on the surface 0.29 eV (31%) too low and the 3 recombinations 0.28 eV (22%) too high. In rev-vdW-DF2, 29 differences between them of over 0.2 eV (0.87 on average) were 58% off, and 86% had the right sign. So rev-vdW-DF2 missed our pass mark (0.2 eV and 25%, with differences under 50% off and 85% right in sign). RPBE met it. Trends between faces are barely tested. No measured case had a halogen, a precursor or a large ligand, or was on Mo or a silicide.", "That check is of clean faces. Among spectators only two values were checked, water's binding among O on Ru and CO's barrier to burning among O on Rh (with 0.44 of a layer, against the measured 0.5), and the mean absolute error was 0.18 eV (20% of the mean size) in rev-vdW-DF2, 0.33 (37%) in r²SCAN+rVV10, 0.18 (21%) in optB88-vdW and 0.27 (30%) in RPBE. These are too few for a pass.", "A lower arrangement may exist. A fragment that is no step's reactant has seldom had such a start.", "Of 161 random states and tops on covered faces, a search twice as long from another seed found one lower by over 0.1 eV for 29 (18%), by 1.12 eV at most, and only a higher one for 25. It found one for 1 of the 2 that had none.", "In 14 random cases with no spin in the narrower cells, VASP's r²SCAN+rVV10 gave the saddles' heights over their two ends within 0.008 eV of this program's on average (1.0% of their mean size), and 0.04 eV at worst."], "outcome": "The top is a saddle that was converged on DFT's forces, with a negative curvature along its mode. DFT relaxations from its two sides gave the structures before and after it. Those could stop at 0.05 eV/Å, so either may be a shelf and no true minimum.", "top_above_the_reactants_eV": {"covered": {"rev-vdW-DF2": 0.57, "r²SCAN+rVV10": 0.57, "optB88-vdW": 0.64, "RPBE": 0.74, "range": "0.17 eV, 27% of their mean size (0.07 eV without RPBE)"}, "clean": {"rev-vdW-DF2": 0.37, "r²SCAN+rVV10": 0.36, "optB88-vdW": 0.45, "RPBE": 0.51}}, "top_above_the_free_molecule_eV": {"covered": {"rev-vdW-DF2": 0.14, "r²SCAN+rVV10": 0.17, "optB88-vdW": 0.11, "RPBE": 0.88, "range": "0.77 eV, 237% of their mean size (0.06 eV without RPBE)", "signs": "agree"}, "clean": {"rev-vdW-DF2": 0.05, "r²SCAN+rVV10": 0.05, "optB88-vdW": 0.07, "RPBE": 0.65}}, "top_above_the_products_eV": {"covered": {"rev-vdW-DF2": 1.2, "r²SCAN+rVV10": 1.28, "optB88-vdW": 1.26, "RPBE": 1.23, "range": "0.08 eV, 6% of their mean size (0.08 eV without RPBE)"}, "clean": {"rev-vdW-DF2": 1.44, "r²SCAN+rVV10": 1.6, "optB88-vdW": 1.51, "RPBE": 1.6}}, "reaction_energy_eV": {"covered": {"rev-vdW-DF2": -0.64, "r²SCAN+rVV10": -0.71, "optB88-vdW": -0.63, "RPBE": -0.5, "range": "0.21 eV, 34% of their mean size (0.08 eV without RPBE)", "signs": "agree"}, "clean": {"rev-vdW-DF2": -1.07, "r²SCAN+rVV10": -1.24, "optB88-vdW": -1.06, "RPBE": -1.1}}, "rise_of_the_top_from_the_clean_face_eV": {"rev-vdW-DF2": 0.09, "r²SCAN+rVV10": 0.12, "optB88-vdW": 0.04, "RPBE": 0.24, "range": "0.20 eV, 163% of their mean size (0.08 eV without RPBE)", "signs": "agree"}, "rates": {"about": "By transition-state theory, at kT/h over the highest in free energy of the top and the two sides, with no tunnelling, diffusion or count of equivalent paths. Where two fragments meet, a constant is per site, and is to be multiplied by both coverages. The adsorbate's atoms vibrate harmonically on a rigid slab, with imaginary modes and those under 50 cm⁻¹ raised to that, which understates the entropy of what is loosely bound. They leave out the layer's own vibrations and the entropy of its arrangements.", "°C": [200, 300, 400], "forward": {"rev-vdW-DF2_zero_point_change_to_the_top_eV": -0.06, "rev-vdW-DF2_prefactor_over_the_top_at_300_°C_per_s": "3.2e+11", "log10_rate_constant_per_s": {"rev-vdW-DF2": [6.1, 7.1, 7.7], "r²SCAN+rVV10": [6.1, 7.0, 7.7], "optB88-vdW": [5.4, 6.5, 7.2], "RPBE": [4.3, 5.6, 6.5], "range": [1.8, 1.5, 1.2], "range_without_RPBE": [0.7, 0.6, 0.5]}}, "backward": {"rev-vdW-DF2_zero_point_change_to_the_top_eV": -0.05, "rev-vdW-DF2_prefactor_over_the_top_at_300_°C_per_s": "1.1e+13", "log10_rate_constant_per_s": {"rev-vdW-DF2": [0.7, 2.9, 4.5], "r²SCAN+rVV10": [-0.1, 2.2, 3.9], "optB88-vdW": [0.1, 2.4, 4.0], "RPBE": [0.4, 2.7, 4.2], "range": [0.8, 0.7, 0.6], "range_without_RPBE": [0.8, 0.7, 0.6]}}, "from_the_gas": {"about": "Of an ideal gas that is trapped at every collision, and then either leaves or takes this step, on 15 sites a nm². It assumes a free way to where the path begins, which may be a ready hole in the layer, so the real chance may be orders of magnitude lower.", "collisions_per_site_and_s_at_10_Pa": [12000.0, 11000.0, 10000.0], "log10_chance_per_collision_if_the_way_in_is_free": {"rev-vdW-DF2": [-4.6, -4.3, -4.0], "r²SCAN+rVV10": [-4.8, -4.5, -4.2], "optB88-vdW": [-4.3, -4.0, -3.8], "RPBE": [-12.5, -10.7, -9.5], "range": [8.2, 6.7, 5.7], "range_without_RPBE": [0.5, 0.5, 0.4]}}}, "in_rev-vdW-DF2": {"apart": {"SiH3CH3*": "it lies clear of the slab", "SiH2CH3*": "Si to 1 Si", "H*": "H to 1 Si"}, "along_the_path": {"before": {"eV_against_the_top_on_the_structures_mesh": -0.56, "parting_Si5–H6_Å": 1.5, "bonded": "no bond to the slab"}, "top": {"eV_against_the_top_on_the_structures_mesh": 0.0, "parting_Si5–H6_Å": 1.71, "bonded": "Si to 1 Si; H to 1 Si"}, "after": {"eV_against_the_top_on_the_structures_mesh": -0.62, "parting_Si5–H6_Å": 2.91, "bonded": "Si to 1 Si; H to 1 Si"}}, "at_the_top": {"bonds_to_the_slab_Å": {"Si5–Si(s)": [2.91], "H6–Si(s)": [1.67]}, "own_bonds_Å": {"C1–H2": 1.1, "C1–H3": 1.1, "C1–H4": 1.1, "C1–Si5": 1.88, "Si5–H6": 1.71, "Si5–H7": 1.51, "Si5–H8": 1.51}, "bader_charge_e": -0.29, "bader_charges_e": {"C1": -0.72, "H2": 0.01, "H3": 0.02, "H4": 0.03, "Si5": 2.32, "H6": -0.65, "H7": -0.65, "H8": -0.65}, "work_function_eV": {"the_layer_alone": 4.27, "with_it": 4.25}, "wavenumbers_cm-1": "258i 39 83 90 123 169 347 445 559 671 705 765 811 844 937 1224 1390 1398 1453 2035 2077 2931 3005 3019", "to_the_nearest_spectators_Å": ["H2–H(l) 2.56", "Si5–H(l) 3.34", "H6–H(l) 4.82"], "structure_Å": "C1 0.00 0.00 2.65; H2 0.19 -1.06 2.87; H3 -0.44 0.47 3.54; H4 -0.72 0.06 1.82; Si5 1.60 0.88 2.19; H6 2.37 -0.43 1.41; H7 1.35 2.37 2.13; H8 2.63 0.74 3.27; Si(s) 1.78 1.72 -0.59; Si(s) 2.65 -0.94 -0.15; H(l) 1.53 -3.16 2.28; H(l) 4.87 0.25 2.35; H(l) 5.61 -3.83 2.51"}}, "notes": ["Some of the clean face's values are from a cell of another width.", "In RPBE the reactant lies above the free molecule at this structure, so barriers and rates from that state mean little there."], "doubts": ["The barrier to getting through the layer from the gas has no estimate here, and may be what limits this step.", "Some of these results are doubtful; see the notes after them."], "notes_on_the_results": {"doubts": ["In rev-vdW-DF2 2 of 4 starts of H* didn't stay as they were. The lowest of those bonded to a spectator, or changed or pushed off one, 0.05 eV below the given state, which may be short-lived."]}, "run_times": ["a search for a fragment's layers with the learned potential PET-MAD (172 atoms): 1,796 s on 16 vCPUs (AMD EPYC).", "anneals by molecular dynamics, and relaxations with a learned potential, and not DFT (148 atoms): 67 s on one shared H100.", "relaxations with a learned potential, and not DFT (148 atoms): 3 s on one shared H100.", "rev-vdW-DF2 relaxation of a slab in our DFT code, 5 runs (148 atoms): 105 to 809 s each on 16 vCPUs (AMD EPYC).", "rev-vdW-DF2 single point on a slab in our DFT code, with a search for lower electronic states, 4 runs (148 to 156 atoms): 74 to 316 s each on 16 vCPUs (AMD EPYC, Intel Xeon).", "a search for a fragment's poses with the learned potential PET-MAD (120 atoms): 258 s on 16 vCPUs (AMD EPYC).", "a search for a step's saddles with the learned potential PET-MAD, 2 runs (120 to 156 atoms): 2,259 to 3,438 s each on 16 vCPUs (AMD EPYC, Intel Xeon).", "a search for a fragment's poses among spectators with the learned potential PET-MAD (156 atoms): 1,285 s on 16 vCPUs (Intel Xeon).", "rev-vdW-DF2 search for a saddle and its ends in our DFT code, with the learned potential PET-MAD choosing the steps (156 atoms): 1,353 s on 16 vCPUs (AMD EPYC).", "r²SCAN+rVV10 single point on a slab in our DFT code, with a search for lower electronic states, 2 runs (148 to 156 atoms): 122 to 285 s each on 16 vCPUs (AMD EPYC, Intel Xeon).", "optB88-vdW single point on a slab in our DFT code, with a search for lower electronic states, 2 runs (148 to 156 atoms): 43 to 89 s each on 16 vCPUs (AMD EPYC, Intel Xeon).", "RPBE single point on a slab in our DFT code, with a search for lower electronic states, 2 runs (148 to 156 atoms): 35 to 42 s each on 16 vCPUs (AMD EPYC, Intel Xeon).", "rev-vdW-DF2 force constants of an adsorbate by finite differences in our DFT code, 2 runs (156 atoms): 1,066 to 1,196 s each on 16 vCPUs (Intel Xeon)."]}